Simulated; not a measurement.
{"material": "amorphous SiO₂/largely crystalline HfO₂ with an oxide layer of 75% B and 25% Nb", "family": "dipole layers between amorphous silica and largely crystalline hafnia", "design": {"dopant": "Nb", "codopant": "B", "share": 75}, "added_cations_1e14_per_cm2": {"B": 5.44, "Nb": 1.81}, "method": "Learned potentials made this structure. NEP89 quenched the two films, and PET-MAD relaxed them, and then, with every mass set to 25 u, melted the middle of the stack at 5000 K, held it at 3200 K for 4.5 ps, cooled it to 1400 K in 9 ps and then to 100 K, and relaxed it. r²SCAN at 500 eV (PAW, Γ point, dipole correction) then relaxed it for up to 12 steps, towards 0.12 eV/Å. Atoms tagged 0 stayed where the potentials put them, and those tagged 2 moved as one body. The undoped stacks' and crystalline oxides' values were calculated beforehand in the DFT code, with the same PAW files. A threshold shift is the vacuum step of a blank, which is the same stack with a layer of HfO₂, less this stack's.", "check_against_measurements": "This method missed its check: for six elements, differences between mean shifts were 0.32 V off, where 0.25 was allowed and predicting no change gives 0.44. That supports a large change's direction, and not its size. The other quantities are unchecked. No measured shift was compared for B. No measured shift was compared for Nb.", "limits": "There is no silicon channel, gate metal or fixed charge, and the layer was put at the interface by hand. The potentials have no explicit long-range electrostatics. PET-MAD's energies favour large dipoles more than r²SCAN's do, so it probably exaggerates differences between layers. The slab's free faces can set its gap. The melt's height is fixed by an assumed volume for each oxide, which the added thickness mostly repeats.", "note": "This is one small glass. Its step scatters from glass to glass by 0.6 to 1.2 V, depending on the layer, so only the mean of many is a prediction. A state's shares are as the DFT code divides it among the atoms, and another division would give other shares.", "zero_of_the_shifts": "The blank only adds HfO₂ to HfO₂, which should shift nothing, yet its vacuum step lies 0.26 ± 0.05 V from that of the stack with no layer, for an unknown cause. So the zero of these shifts is unsure by about that much, and those from the blank were mostly more negative than the measured ones. This layer's mean shift is negative from the blank and positive from the stack with no layer, so the calculation doesn't show which way it moves a threshold.", "threshold_shift_of_all_cells_V": {"mean": -0.099, "standard_error": 0.079, "cells": 126, "mean_from_the_stack_with_no_layer": 0.168}, "r2SCAN": {"vacuum_step_hafnia_less_silica_eV": 1.198, "slab_gap_eV": 2.982, "highest_filled_state_shares": {"Si": 0.0, "O": 0.94, "Hf": 0.06, "B": 0.0, "Nb": 0.0}, "lowest_empty_state_shares": {"Si": 0.01, "O": 0.32, "Hf": 0.02, "B": 0.01, "Nb": 0.64}, "threshold_shift_V": -1.595, "largest_force_left_eV_per_angstrom": 0.056, "dopants": {"B": {"effective_coordination_number": 3.11, "oxygen_bond_angstrom": 1.388, "share_of_its_oxygens_on_Si": 0.39, "share_of_its_oxygens_on_Hf": 0.61}, "Nb": {"effective_coordination_number": 4.64, "oxygen_bond_angstrom": 1.918, "share_of_its_oxygens_on_Si": 0.4, "share_of_its_oxygens_on_Hf": 0.5}}, "Si_O_Si_bridges": 41, "oxygens_on_one_Si": 14, "O_O_bonds": 0}, "structure_from_the_learned_potentials": {"cell_angstrom": [10.5, 10.5, 30.0], "elements": "Si O O Si Si Si Si O O Si Si O Si O O O O O O Si O O Si O O O O Si O Si O Si O O O O O O Si O O O Si O Si O Si Si O Si O Si Si O O Si O O O O O O O Si O Si O O O O O O O O O O Hf O O O O O O Hf Hf O Hf Hf Hf Hf O Hf O O Hf Hf Hf O O O O O O Hf Hf O O O O O O O Hf O O Hf O O O O O Hf O Hf O O O O O O O Hf O Hf O Hf Hf O O O Hf O Hf Hf O O B B B O O O B O B B O O O O O Nb Nb O O O", "tags": "1110011111001010100011011001101010001010101110000111001010011011011101011112112112111111121112112111212211211121221112212111221212211211211122111111111111111111111111", "positions_angstrom": [[0.737, 0.795, 13.265], [4.873, 1.66, 12.676], [3.415, 5.129, 13.078], [3.596, 3.694, 6.698], [5.059, 10.08, 8.518], [8.103, 5.789, 13.357], [0.073, 4.203, 16.507], [7.651, 3.355, 18.56], [10.376, 10.265, 12.356], [3.332, 5.701, 11.563], [6.963, 6.134, 8.286], [6.933, 4.547, 8.576], [9.277, 10.204, 11.16], [4.485, 0.013, 5.308], [6.785, 5.231, 14.102], [4.47, 0.942, 7.822], [2.06, 1.386, 12.523], [0.477, 1.61, 7.965], [4.698, 9.013, 7.37], [1.615, 8.083, 7.157], [9.462, 3.136, 16.067], [10.213, 5.776, 9.447], [4.222, 6.594, 6.651], [0.053, 3.835, 11.367], [7.833, 3.244, 10.976], [10.227, 4.294, 7.307], [6.672, 10.283, 8.685], [4.493, 8.733, 11.276], [7.69, 5.928, 16.449], [5.058, 1.201, 6.305], [9.137, 4.516, 13.391], [3.952, 9.093, 5.907], [10.035, 0.008, 9.789], [4.401, 7.62, 5.37], [2.312, 8.982, 5.948], [0.42, 6.954, 7.085], [1.606, 3.792, 16.532], [8.428, 6.353, 7.583], [4.235, 3.243, 9.778], [5.656, 6.439, 7.393], [1.262, 0.118, 14.616], [4.059, 3.789, 8.246], [3.532, 1.097, 11.908], [3.455, 1.968, 10.511], [7.164, 3.216, 9.466], [4.502, 2.638, 5.854], [7.608, 0.792, 7.786], [0.862, 3.185, 7.782], [8.03, 2.126, 8.657], [7.331, 7.692, 11.05], [8.5, 8.782, 16.536], [0.732, 4.809, 10.268], [9.959, 5.845, 7.824], [2.048, 3.235, 6.682], [8.552, 8.764, 11.08], [10.395, 0.1, 8.219], [6.929, 7.118, 9.586], [1.39, 3.783, 9.209], [3.802, 5.15, 6.05], [4.416, 9.405, 9.806], [3.734, 9.96, 12.063], [8.996, 0.065, 7.357], [1.324, 4.212, 13.667], [6.345, 5.299, 15.685], [0.916, 9.347, 7.958], [10.483, 3.717, 12.968], [5.722, 2.609, 9.807], [6.053, 8.503, 11.676], [6.688, 1.162, 6.47], [1.81, 5.739, 11.007], [2.917, 7.122, 7.566], [7.733, 6.358, 11.893], [3.356, 7.825, 21.081], [2.33, 6.635, 17.652], [8.813, 10.267, 20.05], [6.751, 0.36, 24.692], [5.751, 0.052, 16.495], [0.817, 6.352, 19.695], [8.681, 6.136, 23.052], [6.116, 3.847, 16.321], [6.849, 9.968, 18.309], [9.945, 4.096, 22.311], [9.577, 6.966, 18.022], [8.204, 1.971, 15.108], [0.812, 0.422, 18.779], [9.605, 10.48, 17.573], [5.52, 3.164, 18.502], [5.234, 6.868, 20.018], [0.277, 2.513, 21.248], [5.278, 5.936, 23.562], [9.081, 7.819, 20.83], [5.581, 2.346, 21.761], [3.828, 7.257, 11.44], [3.591, 9.527, 23.52], [8.163, 1.347, 18.768], [10.346, 6.042, 21.683], [7.617, 7.714, 22.346], [3.924, 0.352, 20.703], [6.38, 1.603, 19.777], [9.972, 1.999, 19.36], [6.663, 4.937, 24.536], [3.312, 3.238, 14.567], [0.383, 7.637, 22.816], [5.511, 9.978, 23.502], [5.54, 10.08, 19.976], [6.245, 8.55, 20.968], [7.425, 2.802, 22.602], [6.148, 6.203, 21.74], [1.538, 3.701, 20.051], [0.734, 9.035, 19.732], [2.003, 2.599, 22.437], [1.392, 0.892, 20.608], [2.755, 0.671, 22.264], [6.076, 8.007, 23.672], [4.438, 8.508, 18.955], [8.494, 8.624, 18.894], [3.738, 3.752, 17.686], [6.396, 0.392, 21.885], [4.637, 4.223, 22.539], [7.42, 1.354, 16.807], [3.524, 6.668, 24.064], [2.963, 4.244, 21.427], [7.191, 2.25, 13.065], [3.153, 2.313, 16.387], [8.559, 9.393, 22.963], [9.903, 0.928, 22.407], [3.707, 0.212, 15.696], [8.916, 2.523, 24.641], [2.05, 9.361, 17.624], [1.852, 5.762, 22.029], [4.471, 1.414, 23.088], [2.378, 7.878, 19.185], [7.068, 7.252, 18.972], [8.193, 1.052, 23.523], [0.521, 8.271, 15.569], [10.197, 9.484, 21.684], [8.317, 4.179, 23.737], [4.446, 3.125, 20.267], [1.77, 1.38, 17.391], [4.771, 1.443, 17.548], [2.474, 7.795, 22.82], [1.47, 9.726, 22.568], [7.759, 5.375, 18.433], [2.196, 4.837, 18.402], [10.204, 2.133, 13.45], [10.4, 5.555, 15.644], [9.104, 10.012, 16.364], [10.19, 5.941, 18.946], [5.958, 1.611, 13.458], [8.179, 0.888, 11.434], [5.606, 8.644, 15.961], [3.429, 8.006, 15.32], [2.72, 4.165, 13.802], [9.187, 5.446, 19.881], [7.765, 2.134, 11.757], [4.744, 7.638, 15.699], [8.76, 7.062, 14.133], [9.078, 0.209, 15.192], [10.479, 4.755, 18.054], [6.162, 1.069, 14.683], [5.064, 6.314, 15.763], [9.582, 7.211, 15.836], [2.289, 9.418, 15.791], [5.86, 5.156, 18.966], [3.485, 5.656, 19.835], [4.154, 4.618, 10.66]]}, "structure_after_r2SCAN": {"cell_angstrom": [10.5, 10.5, 30.0], "elements": "Si O O Si Si Si Si O O Si Si O Si O O O O O O Si O O Si O O O O Si O Si O Si O O O O O O Si O O O Si O Si O Si Si O Si O Si Si O O Si O O O O O O O Si O Si O O O O O O O O O O Hf O O O O O O Hf Hf O Hf Hf Hf Hf O Hf O O Hf Hf Hf O O O O O O Hf Hf O O O O O O O Hf O O Hf O O O O O Hf O Hf O O O O O O O Hf O Hf O Hf Hf O O O Hf O Hf Hf O O B B B O O O B O B B O O O O O Nb Nb O O O", "tags": "1110011111001010100011011001101010001010101110000111001010011011011101011112112112111111121112112111212211211121221112212111221212211211211122111111111111111111111111", "positions_angstrom": [[0.604, 1.108, 13.271], [4.742, 1.853, 12.675], [3.381, 5.269, 13.035], [3.596, 3.694, 6.698], [5.059, 10.08, 8.518], [7.997, 6.114, 13.434], [-0.23, 4.85, 16.614], [7.304, 4.077, 18.662], [10.274, 10.51, 12.396], [3.37, 5.804, 11.517], [6.963, 6.134, 8.286], [6.933, 4.547, 8.576], [9.219, 10.33, 11.177], [4.485, 0.013, 5.308], [6.73, 5.487, 14.232], [4.47, 0.942, 7.822], [1.978, 1.524, 12.498], [0.477, 1.61, 7.965], [4.698, 9.013, 7.37], [1.615, 8.083, 7.157], [9.171, 3.766, 16.169], [10.235, 5.833, 9.421], [4.222, 6.594, 6.651], [0.009, 4.07, 11.38], [7.828, 3.308, 10.973], [10.227, 4.294, 7.307], [6.672, 10.283, 8.685], [4.455, 8.862, 11.271], [7.378, 6.593, 16.518], [5.058, 1.201, 6.305], [9.06, 4.866, 13.417], [3.952, 9.093, 5.907], [10.006, 0.062, 9.792], [4.401, 7.62, 5.37], [2.312, 8.982, 5.948], [0.42, 6.954, 7.085], [1.306, 4.451, 16.594], [8.428, 6.353, 7.583], [4.248, 3.302, 9.792], [5.656, 6.439, 7.393], [1.038, 0.551, 14.7], [4.059, 3.789, 8.246], [3.447, 1.227, 11.907], [3.406, 2.064, 10.484], [7.168, 3.224, 9.476], [4.502, 2.638, 5.854], [7.608, 0.792, 7.786], [0.862, 3.185, 7.782], [8.03, 2.126, 8.657], [7.293, 7.818, 11.014], [8.158, 9.444, 16.567], [0.768, 4.882, 10.232], [9.959, 5.845, 7.824], [2.048, 3.235, 6.682], [8.54, 8.861, 11.068], [10.395, 0.1, 8.219], [6.933, 7.165, 9.559], [1.39, 3.783, 9.209], [3.802, 5.15, 6.05], [4.33, 9.472, 9.78], [3.706, 10.098, 12.046], [8.996, 0.065, 7.357], [1.195, 4.655, 13.66], [6.108, 5.876, 15.718], [0.916, 9.347, 7.958], [10.391, 4.05, 12.985], [5.719, 2.624, 9.813], [6.033, 8.684, 11.593], [6.688, 1.162, 6.47], [1.892, 5.827, 10.863], [2.917, 7.122, 7.566], [7.607, 6.518, 11.921], [3.01, 8.59, 21.209], [2.019, 7.357, 17.734], [8.492, 10.989, 20.165], [6.376, 1.133, 24.81], [5.409, 0.667, 16.657], [0.461, 7.074, 19.777], [8.306, 6.909, 23.17], [5.769, 4.518, 16.475], [6.509, 10.667, 18.442], [9.57, 4.869, 22.429], [9.226, 7.641, 18.093], [7.839, 2.637, 15.271], [0.418, 1.102, 18.942], [9.221, 11.108, 17.714], [5.165, 3.889, 18.644], [4.902, 7.618, 20.114], [-0.092, 3.28, 21.366], [4.904, 6.71, 23.68], [8.714, 8.545, 20.947], [5.206, 3.126, 21.897], [3.844, 7.367, 11.432], [3.216, 10.301, 23.638], [7.807, 2.077, 18.895], [9.969, 6.807, 21.797], [7.242, 8.488, 22.464], [3.568, 1.134, 20.831], [6.034, 2.345, 19.901], [9.6, 2.728, 19.485], [6.288, 5.711, 24.654], [3.054, 3.552, 14.67], [0.008, 8.41, 22.934], [5.136, 10.752, 23.62], [5.171, 10.848, 20.105], [5.912, 9.311, 21.052], [7.05, 3.576, 22.72], [5.77, 6.972, 21.845], [1.194, 4.456, 20.162], [0.391, 9.742, 19.909], [1.628, 3.372, 22.555], [1.02, 1.65, 20.732], [2.38, 1.444, 22.382], [5.702, 8.78, 23.79], [4.084, 9.262, 19.055], [8.164, 9.332, 19.021], [3.396, 4.425, 17.804], [6.021, 1.165, 22.003], [4.262, 4.996, 22.657], [7.07, 2.045, 16.934], [3.15, 7.441, 24.182], [2.588, 5.02, 21.556], [7.069, 2.396, 13.055], [2.816, 2.907, 16.586], [8.185, 10.167, 23.081], [9.529, 1.701, 22.525], [3.363, 0.743, 15.955], [8.541, 3.296, 24.759], [1.636, 10.031, 17.77], [1.477, 6.535, 22.148], [4.096, 2.187, 23.206], [2.02, 8.566, 19.327], [6.724, 7.973, 19.054], [7.818, 1.825, 23.641], [0.18, 8.841, 15.684], [9.828, 10.244, 21.832], [7.942, 4.952, 23.855], [4.086, 3.897, 20.394], [1.4, 2.067, 17.583], [4.462, 2.115, 17.694], [2.1, 8.568, 22.938], [1.095, 10.499, 22.686], [7.409, 6.09, 18.532], [1.878, 5.553, 18.488], [10.161, 2.473, 13.4], [10.065, 6.181, 15.737], [8.766, 10.676, 16.473], [9.849, 6.63, 19.027], [5.79, 1.92, 13.502], [8.064, 0.962, 11.441], [5.321, 9.276, 16.021], [3.166, 8.574, 15.362], [2.568, 4.464, 13.827], [8.838, 6.15, 19.963], [7.689, 2.216, 11.787], [4.506, 8.262, 15.665], [8.493, 7.495, 14.137], [8.777, 0.92, 15.335], [10.177, 5.44, 18.148], [5.853, 1.664, 14.824], [4.9, 6.955, 15.529], [9.202, 7.828, 15.903], [1.986, 9.906, 15.956], [5.51, 5.887, 19.071], [3.121, 6.438, 19.933], [4.22, 4.699, 10.646]]}, "run_times": ["melt and quench of 2 cells with the learned potential PET-MAD, 64 runs (166 atoms): 2,622 to 7,358 s each on 4 vCPUs (AMD EPYC, Intel Xeon).", "r²SCAN relaxation, 128 runs (166 atoms): 108 to 1,376 s each on 16 vCPUs (AMD EPYC, Intel Xeon).", "HSE06 single point, 4 runs (166 atoms): 600 to 848 s each on 16 vCPUs (AMD EPYC, Intel Xeon)."]}